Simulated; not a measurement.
{"formula": "Ni2ZrSn", "space_group": "Fm-3m", "property": "surface energy and work function", "of": {"face": "(1 1 1)", "termination": "half a plane of Sn, with Ni at 0.90 Å beneath it as cut"}, "method": {"name": "r²SCAN on a slab", "program": "dft", "known_error": "In our r²SCAN tests, work functions were 0.2 eV too low on average and up to 0.7 (37 faces of 16 crystals), and five elements' mean surface energies within 21% of measurement; compounds' are untested."}, "notes": ["The slab has no spin, so any moment that Ni would take up at the face is left out.", "The surface stress is rough: in our test on one face of a metal, it went from 0.8 to 1.9 N/m with the mesh and the thickness.", "The cut leaves half of one plane on each side, and a face that ends in a whole plane can have very different values.", "The cut breaks 23.5 Ni–Sn (2.71 Å), 17.7 Ni–Ni (3.13 Å), 17.7 Zr–Sn (3.13 Å) and 11.8 Ni–Zr (2.71 Å) bonds per nm², for the two new faces together.", "The slab is bare and stoichiometric. A learned potential (PET-OMat) chose its cut and starting positions, from which r²SCAN relaxed it. A reconstruction may have been missed, and no other thickness was tried.", "The values leave out spin–orbit coupling.", "The remaining notes are on the crystal's structure and ground state.", "A real form can lie above another if it is made at high pressure or temperature. DFT can also misrank two forms, as r²SCAN puts rutile above anatase, and hcp Co above bcc."], "values": {"surface_energy_J_per_m2": 1.74, "work_function_eV": 4.67, "tensile_surface_stress_averaged_over_directions_N_per_m": 1.9, "outer_atoms_move_out_from_slab_middle_A": {"Sn": -0.14}}, "structure": {"cell": {"a": 6.264}, "sites": [["Ni", "8c", 0.25, 0.25, 0.25], ["Zr", "4a", 0, 0, 0], ["Sn", "4b", 0.5, 0.5, 0.5]], "relaxed_in": "r²SCAN", "starting_structure": "a measured one from the Crystallography Open Database", "slab": {"atoms": 32, "thickness_A": 14.5, "surface_cell": {"a": 4.43, "b": 7.67, "gamma": 90.0}}}, "ground_state": {"method": "r²SCAN", "program": "dft", "energy_above_hull_meV_per_atom": 76, "magnetic_order": "none"}, "notes_on_the_results": {"notes": ["Another cut of this face gives 1.8 J/m², as the mean of its two sides.", "The remaining notes are on the crystal's structure and ground state.", "Another structure of this formula, one from Alexandria in space group P6_3/mmc, lies 31 meV per atom below the crystal."]}, "run_times": {"this_property": ["The learned potential PET-OMat, first guess at the structure, which DFT may not use (4 atoms): 10 s on 4 vCPUs (AMD EPYC).", "The learned potential PET-OMat, screening and relaxations of candidate slabs, 3 runs (at most 112 atoms): from 24 s (1 face) to 1.9 min (8 faces) on 16 vCPUs (AMD EPYC), summing to 2.8 min.", "r²SCAN relaxation in a fixed cell, 5 runs (cell with vacuum): from 23 s (16 atoms, 81 k-points, 5 steps) to 53 s (40 atoms, 45 k-points, 5 steps) on 16 vCPUs (AMD EPYC), summing to 2.9 min.", "r²SCAN single point, 7 runs: from 13 s (16 atoms, 169 k-points, cell with vacuum) to 59 s (40 atoms, 91 k-points, cell with vacuum) on 16 vCPUs (AMD EPYC), summing to 4.1 min.", "r²SCAN single point, 3 runs (4 atoms): from 25 s (3,042 k-points) to 57 s (3,510 k-points) on 4 vCPUs (AMD EPYC), summing to 1.9 min.", "Together these used 2.7 vCPU-hours.", "These runs were for 5 cuts of its faces together."]}}